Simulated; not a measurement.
{"formula": "CsPdRhF6", "space_group": "Imma", "property": "magnetic ground state among collinear orders", "method": {"name": "r²SCAN", "program": "dft", "known_error": "On insulators without a U in our tests, it told rightly whether a magnet has a net moment or is an antiferromagnet in 124 of 135, missed measured ordered moments by 0.4 μB on average, and gave an order to 9 of 22 that really have none. Its competing phases and elements may have used any of our builds. Put on one zero, their energies agreed within 0.13 meV per atom in nine of ten, but about one magnetic run in fifty ended in another state."}, "notes": ["The moments are spins alone, and a site's is that within a sphere whose radius is about 0.4 of its atom's shortest bond.", "A label such as F3 counts that element's sites, in the structure's order."], "caution": "Some of these results are doubtful; see the notes after them.", "structure": {"cell": {"a": 7.479, "b": 7.64, "c": 10.661}, "sites": [["Cs", "4e", 0, 0.25, 0.6212], ["Pd", "4a", 0, 0, 0], ["Rh", "4c", 0.25, 0.25, 0.25], ["F", "4e", 0, 0.25, 0.313], ["F", "4e", 0, 0.25, 0.9102], ["F", "16j", 0.22, 0.0618, 0.1248]], "relaxed_in": "r²SCAN", "starting_structure": "a calculated one from the Alexandria database"}, "values": {"magnetic_order": "antiferromagnetic", "kind_of_order_is_decided_in_this_method": true, "net_moment_μB_per_formula_unit": 0.0, "site_moments_μB": {"Pd": [1.36, -1.36], "F3": [0.06, -0.06]}, "list_of_orders": [{"order": "the ground state's order (spins opposed in all of the Pd–Pd pairs at 3.79 Å, all at 6.53 Å and none at 7.49 Å)", "energy_meV_per_magnetic_atom": -13.6}, {"order": "spins opposed in all of the Pd–Pd pairs at 3.79 Å, half at 6.53 Å and all at 7.49 Å", "energy_meV_per_magnetic_atom": -9.7}, {"order": "spins opposed in all of the Pd–Pd pairs at 3.79 Å, none at 6.53 Å and none at 7.49 Å", "energy_meV_per_magnetic_atom": -6.0}, {"order": "spins opposed in half of the Pd–Pd pairs at 3.79 Å, half at 6.53 Å and none at 7.49 Å", "energy_meV_per_magnetic_atom": -3.2}, {"order": "parallel spins", "energy_meV_per_magnetic_atom": 0}]}, "ground_state": {"method": "r²SCAN", "program": "dft", "energy_above_hull_meV_per_atom": 0}, "notes_on_the_results": {"notes": ["By their coarse meshes of k-points, the list's energies can be several meV off.", "Spins are opposed in all of the Pd–Pd pairs at 3.82 Å. The spins form alternating (011) layers, 3.1 Å apart.", "This is the lowest state found from nine collinear starts. The list's distances and energies, per Pd, are from rougher runs with fewer k-points, on the structure relaxed from parallel spins. With the two compared states relaxed and with the full k-points, this state lies 16.2 meV per Pd below parallel spins. The list leaves out further states, from −3.1 up.", "Without a U, the gap in r²SCAN of a compound with moments on an open d shell can be several times too narrow."]}}